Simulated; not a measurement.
{"formula": "Ba3ZnIr2O9", "space_group": "P6_3/mmc", "property": "magnetic ground state among collinear orders", "method": {"name": "r²SCAN", "program": "The DFT code, and the DFT code for spin–orbit coupling, in r²SCAN's locally collinear form", "known_error": "On insulators without a U in our tests, it told rightly whether a magnet has a net moment or is an antiferromagnet in 124 of 135, missed measured ordered moments by 0.4 μB on average, and gave an order to 9 of 22 that really have none. Its competing phases and elements may have used one too. Put on one zero, their energies agreed within 0.13 meV per atom in nine of ten, but about one magnetic run in fifty ended in another state."}, "notes": ["The moments are spins alone, and a site's is that within a sphere whose radius is about 0.4 of its atom's shortest bond. That holds only a third to three quarters of a 4d or 5d ion's spin.", "A label such as O1 counts that element's sites, in the structure's order.", "The values with spin–orbit coupling rest on a further run, with no atom moved and the spins started along c. All the others leave it out.", "The ground state's two gaps alone don't show whether spin–orbit coupling has inverted the bands.", "The magnetic orders were compared without spin–orbit coupling, which is strong on Ir, and can change which is lowest."], "caution": "Some of these results are doubtful; see the notes after them.", "structure": {"cell": {"a": 5.764, "c": 14.219}, "sites": [["Ba", "2b", 0, 0, 0.25], ["Ba", "4f", "1/3", "2/3", 0.0837], ["Zn", "2a", 0, 0, 0], ["Ir", "4f", "1/3", "2/3", 0.6607], ["O", "6h", 0.51, 0.02, 0.25], ["O", "12k", 0.1729, 0.3458, 0.5835]], "relaxed_in": "r²SCAN", "starting_structure": "a calculated one from the Materials Project"}, "values": {"magnetic_order": "antiferromagnetic", "kind_of_order_is_decided_in_this_method": true, "net_moment_μB_per_formula_unit": 0.0, "site_moments_μB": {"Ir": [0.34, -0.34], "O1": [0.11, -0.11], "O2": [0.07, -0.07]}, "with_spin_orbit": {"sizes_of_spin_moments_μB": {"Ir": 0.31}}, "without_it_on_the_same_k_points": {"sizes_of_spin_moments_μB": {"Ir": 0.34}}, "list_of_orders": [{"order": "the ground state's order (spins opposed in none of the Ir–Ir pairs at 2.54 Å and 1/3 at 5.65 Å)", "energy_meV_per_magnetic_atom": -16.5}, {"order": "spins opposed in none of the Ir–Ir pairs at 2.54 Å and 2/3 at 5.65 Å", "energy_meV_per_magnetic_atom": -15.0}, {"order": "parallel spins", "energy_meV_per_magnetic_atom": 0}, {"order": "spins opposed in none of the Ir–Ir pairs at 2.54 Å and all at 5.65 Å", "energy_meV_per_magnetic_atom": 1.8}, {"order": "spins opposed in all of the Ir–Ir pairs at 2.54 Å and none at 5.65 Å", "energy_meV_per_magnetic_atom": 11.1}]}, "ground_state": {"method": "r²SCAN", "program": "The DFT code, and the DFT code for spin–orbit coupling, in r²SCAN's locally collinear form", "energy_above_hull_meV_per_atom": 9}, "notes_on_the_results": {"notes": ["By their coarse meshes of k-points, the list's energies can be several meV off.", "Spins are parallel out to 2.54 Å, and opposed in 1/3 of the Ir–Ir pairs at 5.65 Å and in 2/3 at 5.76 Å. The spins form (100) layers 1.7 to 3.3 Å apart, two up and two down.", "This is the lowest state found from 14 collinear starts. The list's distances and energies, per Ir, are from rougher runs with fewer k-points, on the structure relaxed from parallel spins. With the two compared states relaxed and with the full k-points, this state lies 17.0 meV per Ir below parallel spins. The list leaves out further states, from +2.8 up.", "Without a U, the gap in r²SCAN of a compound with moments on an open d shell can be several times too narrow.", "By the formula's charges, its Ir has four 5d electrons, and in an octahedron spin–orbit coupling usually leaves such an ion with no moment (J = 0). So the real crystal may well have no moments on Ir, and no order of them. In our tests K₂OsBr₆ and Ba₂YIrO₆ kept their moments even with the coupling, though both are really non-magnetic (Warzanowski et al., doi:10.1103/PhysRevB.108.125120, 2023; and Hammerath et al., arXiv:1707.06027, 2017).", "The two runs' gaps are 0.06 eV with the coupling and 0.07 eV without it. With the coupling, single spins ended up to 88° from their starting order and axis, so its changes include that.", "With spin–orbit coupling, Ir's spin density can point many ways within each atom, and r²SCAN has no unique form for that. The run with it takes the locally collinear form, which follows the spin's direction at each point. The gap and Ir's spin can depend strongly on that choice, and on the code. The projected form, which is the DFT code's default and takes only the spin along one axis, tends to give narrower gaps, and the multicollinear form wider ones. None is known to be the most accurate.", "The integral of the spin density's size, whatever its direction, is 1.85 μB per formula unit with the coupling and 1.92 without it."]}}